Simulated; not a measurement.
{"title": "A matched pair for the selective deposition of HfO₂: HfCp(NMe₂)₃, with BuSH as the inhibitor, on W(110) and on Si₃N₄", "precursor": "HfCp(NMe₂)₃ [(cyclopentadienyl)tris(dimethylamido)hafnium]", "inhibitor": "BuSH [butanethiol]", "co-reactant": "H₂O [water]", "series": ["Selective deposition: each precursor, after BuSH [butanethiol], on two surfaces. The first is bare W(110), and the second is amorphous Si₃N₄ with 4.3 NH₂ and 4.3 NH per nm²", "Selective deposition: HfCp(NMe₂)₃ [(cyclopentadienyl)tris(dimethylamido)hafnium], after each inhibitor, on two surfaces. The first is bare W(110), and the second is amorphous Si₃N₄ with 4.3 NH₂ and 4.3 NH per nm²"], "method": "Plane-wave PAW DFT, on periodic slabs. Learned potentials quenched any glass and proposed the poses and paths, and r²SCAN+rVV10 refined the lowest, so it gives the structures, bond lengths and charges. The other functionals' energies are single points on those structures, with hybrids only where the slab has a gap. A lower pose or path may exist, and only a few sorts of first reaction were searched. On a layer those were up to three sorts at what is left of the surface, and one attack on the inhibitor.", "known_errors": "Such calculations failed our test of whether they predict a measured selectivity. A kinetic rule, which we fixed beforehand, turned their energies into a call of growth on one surface, on the other, or with no selectivity. It was right for 22 of 50 published cases (44%), where always saying “no selectivity” is right for 25. Of the 25 selective cases it got 6 and had 3 backwards, and it called 9 of the other 25 selective. Where all the functionals agreed it was right for 19 of 38. On 24 further cases it got 11, as does that same guess. This tests the slabs, the energies and that rule together, and says nothing of any one energy's accuracy. The simpler comparisons of rates that are given here weren't tested themselves, and neither they nor the methods' agreement should be read as a forecast of whether or where a film grows. Each surface is one small, ideal patch, which is taken to stay as it is. A rate is that of the most reactive site that was found, however scarce, so a face with few such sites can seem as reactive as one with many. Steps, grain boundaries, dirt, later reactions, the precursor's decomposition in the gas and the growth of nuclei are left out, so a ratio of first steps' rates isn't a film's selectivity. This method's transition states missed our check against measurements: r²SCAN+rVV10 put 18 of 19, mostly of small molecules on silicon and metals, lower against the gas than experiments do, and was off by 0.38 eV on average (76% of their mean size, or 3.7 decades in a rate at 250 °C), and rev-vdW-DF2 by 0.30 eV (59%). A second check judged r²SCAN+rVV10's mean errors by pass marks that we fixed beforehand. Its measurements are mostly of small molecules, and its desorptions mostly of weakly bound ones, near 200 K. The 55 free-energy barriers to desorption from metals were 22% off, mostly too high, which passes, but is no better than guessing one value for all (rev-vdW-DF2 was 30% off, mostly too low, and misses). Without Au and Ag r²SCAN+rVV10's error is 32%, which would miss. The 31 on bare oxides and graphite were 18% off, which passes (rev-vdW-DF2 was 29% off, and misses). The 20 prefactors of desorption were 1.5 decades off, mostly too high, which only just passes, but is no better than guessing one value for all. The 16 free-energy barriers to a first reaction on metals were 26% off, mostly too low, which misses (rev-vdW-DF2 was 26% off, mostly too low, and misses). The 14 free-energy barriers to a layer's decomposition on metals were 51% off, mostly too high, which misses, and is no better than guessing one value for all (rev-vdW-DF2 was 50% off, and misses). The worst was four times too high, in a perfect layer that left its fragments no free site, and 3 more layers gave no value. The 10 chances that a precursor reacts at a collision were 4.2 decades off, too high in 8, which misses, and is no better than guessing one value for all (rev-vdW-DF2 was 4.0 decades off, too high in 8, and misses). About half of those references are our estimates from the dose that saturates a face, whereas the calculation is for its best site. The 12 chances that H₂ or CH₄ reacts at a collision with a metal were 1.6 decades off, too high in 12, which passes (rev-vdW-DF2 was 1.0 decades off, too high in 10, and passes). The 43 full layers' densities were 27% off, which misses. On metals the outcome was right for 42 of 43 molecules that react on heating, and 18 of 27 that leave whole, which misses. Another 5 of its slowest cases hadn't ended. No rate was checked for a precursor of Mo, Ru or Hf, on a native oxide, or for any precursor on a layer. The Si₃N₄ slab isn't in its lowest form. The values here count from the slab as it was prepared, unless they say otherwise.", "definitions": "Energies are electronic ones, in eV, with no zero-point term. A binding energy, a top and a reaction energy count from the surface and the molecule apart, and are negative where they lie lower. A reaction's top is its highest saddle, or what stands in for one, and its products may lie higher still. Its barrier is that top above the whole molecule's bound state, as it's given. No barrier was searched between that state and the gas or a path's start, so the desorption barrier is taken as the binding's size. A reaction's values are those of the site where its path was followed, and its product may lie lower at another. A table of the fastest reaction's rates takes each method's own fastest at each temperature. But on a layer each reaction's way in from the gas was followed too, and gives the top where it's the harder step. A layer's loss counts from the intact layer, with any co-reactant apart. It's that of one of the better-held molecules, so a weaker one may go sooner, and the last ones later. A method that has no value for it is given r²SCAN+rVV10's in the fates. Those and the uptakes are a freshly dosed layer's, before any co-reactant. A star marks what is bound to the surface, and ·H a molecule or ligand that has taken up a hydrogen.", "rates": {"about": "Rates are by transition-state theory, from each named method's energies on r²SCAN+rVV10's structures, with a value for each temperature. The spread is the range of the methods' logarithms. rev-vdW-DF2 and optB88-vdW are close kin, so their agreement shows little. Gases are ideal, with their translation, rigid rotation, symmetry number and spin. Calculated vibrations are r²SCAN+rVV10's harmonic ones, of the whole molecule and of the surface's light atoms that it engages. A small imaginary one counts as real, and any under 50 cm⁻¹ is raised to that. Estimated vibrations come from a rule of ours, which turns a gas's rigid motions into soft vibrations and is fitted to calculated ones, so their prefactors are only typical ones. On 919 calculated states, most of them outside that fit, it misses the free energy's thermal part by 12% on average (about 13-fold in a rate at 280 °C), and by far more with bulky ligands, so it's shifted to match a like calculated state where there is one. For a bulky precursor that is bonded or reacting on an insulator's layer, that shift instead comes from fits of ours to how tightly its structure is held, made on about 4,000 calculated states. With each face left out in turn, they miss those states' thermal part by 5% on average (about threefold in a rate at 250 °C). They're less sure in the most crowded states, and at a top that is no saddle. On a conductor's layer the same fits are used, and are less sure, since they were made on insulators. They're corrected there by half of their mean miss on the clean face, for that precursor or else for others. Every site is taken to cover 0.2 nm², to match the calculated one, to ignore its neighbours and to trap each molecule that strikes it while it's empty. Desorption follows from that by detailed balance. “At once” marks a constant over kT/h, about 10¹³ s⁻¹, where this theory fails and no spread is given. A reaction's rate is how fast an unreacted site is converted for good, if that were its only reaction. A product can fall back until its by-product leaves, or until a further step uses it up, which is assumed to take a second. Only the time that a site spends unreacted is counted, so a rate can exceed that step's. A reaction with no barrier, whose product lies below the bound molecule, is taken straight from the gas, with no wait as that molecule, so its rate is an upper limit. A layer's group that leaves as a molecule counts as lost only once it's in the gas. An H atom that splits off an arriving molecule on a metal is assumed not to return. The rate includes the wait for a molecule, so it can't exceed the collisions, and methods that all reach that limit may still differ on the barrier. Tunnelling, other conformers and a weakly bound molecule's free gliding are left out, so the spread isn't the whole error. These are single steps on an ideal face, and not rates of growth.", "celsius": [150, 250, 350], "pressures_Pa": {"precursor": 10, "inhibitor": 100, "co-reactant": 100}}, "surfaces": {"W(110)": {"is": "bare W(110)", "work_function_eV": {"r²SCAN+rVV10": 4.99}}, "Si₃N₄": {"is": "amorphous Si₃N₄ with 4.3 NH₂ and 4.3 NH per nm²", "note": "This is one patch of 1.2 nm² of one glass, whose sites differ from each other and from other patches'. Its top has tetrahedra that share an edge, which may be unusually reactive.", "slab's_band_edges_from_the_vacuum_eV": {"r²SCAN+rVV10": {"highest_filled": -4.53, "lowest_empty": -0.76}, "HSE06-D3(BJ)": {"highest_filled": -5.15, "lowest_empty": -0.75}}}}, "precursor_on_the_clean_surfaces": {"W(110)": {"cell": "1.13 nm², 64 atoms before the gas, 3×3 k-points and 510 eV", "doubts": ["Some of these results are doubtful; see the notes after them."], "whole_molecule": {"held_by": "3 bonds between its Hf and the face's W, 7 bonds between its C and the face's W and 2 bonds between its N and the face's W", "shortest_distances_Å": {"its Hf to the face's W": 2.91, "its C to the face's W": 2.22, "its N to the face's W": 2.3}, "its_most_stretched_bond": "Hf–C, by 90%", "bader_charge_of_the_bound_molecule_e": -1.34, "binding_energy_eV": {"r²SCAN+rVV10": -4.46, "rev-vdW-DF2": -3.85, "optB88-vdW": -3.6, "spread": "0.86 eV (19%)"}, "vibrations": "calculated", "desorption": {"log10_prefactor_per_second_at_250_C": 22.3, "log10_rate_constant_per_second": {"r²SCAN+rVV10": [-31.5, -21.2, -14.2], "rev-vdW-DF2": [-24.2, -15.3, -9.3], "optB88-vdW": [-21.2, -12.9, -7.2], "spread": [10.3, 8.3, 7.0]}}}, "fastest_reaction_by_r²SCAN+rVV10_at_250_C": {"equation": "HfCp(NMe₂)₃ → C₁₁H₂₂HfN₃* + H*, by C–H scission", "doubts": ["Its top is the highest structure on the lowest way through all that DFT's search calculated, and may be no true saddle.", "Some of these results are doubtful; see the notes after them."], "sort": "scission of one of its C–H bonds", "lengths_at_its_top_Å": {"C–H, parting": 1.48}, "bader_charge_of_the_gas's_atoms_at_its_end_e": -2.16, "vibrations": "calculated", "log10_prefactor_per_second_at_250_C": 12.9, "notes_on_the_results": {"doubts": ["An approximate top stands in for its transition state, so its rate is rough.", "On its path the molecule comes near its periodic image, so the values include that contact."]}}, "other_reactions": [{"equation": "HfCp(NMe₂)₃ → Hf(C₅H₅)(NMe₂)₂* + NMe₂*", "doubts": ["Some of these results are doubtful; see the notes after them."], "notes_on_the_results": {"doubts": ["On its path the molecule comes near its periodic image, so the values include that contact.", "Its reaction energy is that of a lower form of the product, to which no way was calculated."]}}, {"equation": "HfCp(NMe₂)₃ → Hf(NMe₂)₃* + C₅H₅*", "no_result": "DFT followed it, but its top, its product or its rate was unsound, so its values are left out. As calculated it wasn't clearly faster than those that are given, though it might be."}], "notes_on_the_results": {"doubts": ["The bound molecule comes within 2.2 Å of its periodic image, so its energy includes that contact.", "The bound molecule has a bond far longer than in the gas (Hf–C, by 90%), so it's only loosely called whole. Its binding, and the barriers that count from it, are those of a molecule that has already opened or partly come apart."]}}, "Si₃N₄": {"cell": "1.16 nm², 105 atoms before the gas, 1×1 k-points and 510 eV", "doubts": ["Some of these results are doubtful; see the notes after them."], "whole_molecule": {"held_by": "1 hydrogen bond between its N and the face's H", "shortest_distances_Å": {"its N to the face's H": 2.15}, "bader_charge_of_the_bound_molecule_e": 0.0, "binding_energy_eV": {"r²SCAN+rVV10": -1.09, "rev-vdW-DF2": -0.96, "optB88-vdW": -1.28, "HSE06-D3(BJ)": -1.22, "ωB97M-V": -1.21, "spread": "0.32 eV (29%)"}, "vibrations": "calculated", "desorption": {"log10_prefactor_per_second_at_250_C": 19.2, "log10_rate_constant_per_second": {"r²SCAN+rVV10": [7.5, 9.8, 11.3], "rev-vdW-DF2": [9.1, 11.1, 12.3], "optB88-vdW": [5.3, 8.0, 9.8], "HSE06-D3(BJ)": [6.1, 8.6, 10.3], "ωB97M-V": [6.1, 8.6, 10.3], "spread": [3.8, 3.1, 2.5]}}}, "fastest_reaction_by_r²SCAN+rVV10_at_250_C": {"equation": "N–H* + HfCp(NMe₂)₃ → N–Hf(C₅H₅)(NMe₂)₂* + HNMe₂", "sort": "exchange of its NMe₂ with the face's N–H", "lengths_at_its_top_Å": {"N–H, parting": 1.25, "H–N, forming": 1.35, "Hf–N, forming": 2.56}, "reaction_energy_with_the_by_product_in_the_gas_eV": {"r²SCAN+rVV10": -0.83, "rev-vdW-DF2": -0.72, "optB88-vdW": -0.96, "HSE06-D3(BJ)": -1.06, "ωB97M-V": -1.0, "spread": "0.34 eV (41%)"}, "desorption_barrier_of_the_by_product_eV": {"r²SCAN+rVV10": 0.34, "rev-vdW-DF2": 0.2, "optB88-vdW": 0.33, "HSE06-D3(BJ)": 0.26, "ωB97M-V": 0.4, "spread": "0.20 eV (59%)"}, "vibrations": "calculated", "log10_prefactor_per_second_at_250_C": 11.1}, "other_reactions": [{"equation": "N–H* + HfCp(NMe₂)₃ → N–Hf(NMe₂)₃* + CpH", "doubts": ["Some of these results are doubtful; see the notes after them."], "r²SCAN+rVV10": {"reaction_energy_with_the_by_product_in_the_gas_eV": -0.12}, "notes_on_the_results": {"doubts": ["On its path the molecule comes near its periodic image, so the values include that contact."]}}, {"equation": "HfCp(NMe₂)₃ → HfC₁₁H₂₃N₃*, with new covalent bonds", "no_result": "DFT followed it, but its top, its product or its rate was unsound, so its values are left out. As calculated it wasn't clearly faster than those that are given, though it might be."}], "notes_on_the_results": {"doubts": ["The search for poses also met a reacted state at about -1.5 eV in r²SCAN+rVV10, below the bound molecule and every product on the surface that is given. No path to it is given, so the molecule may be held more firmly than these values and rates suggest."]}}}, "inhibitor_on_the_clean_surfaces": {"W(110)": {"cell": "1.13 nm², 64 atoms before the gas, 3×3 k-points and 510 eV", "whole_molecule": {"held_by": "2 bonds between its S and the face's W", "shortest_distances_Å": {"its S to the face's W": 2.42}, "bader_charge_of_the_bound_molecule_e": -0.22, "binding_energy_eV": {"r²SCAN+rVV10": -2.16, "rev-vdW-DF2": -1.87, "optB88-vdW": -1.83, "spread": "0.33 eV (15%)"}, "vibrations": "calculated", "desorption": {"log10_prefactor_per_second_at_250_C": 18.3, "log10_rate_constant_per_second": {"r²SCAN+rVV10": [-6.5, -1.8, 1.4], "rev-vdW-DF2": [-3.0, 1.1, 3.8], "optB88-vdW": [-2.5, 1.5, 4.2], "spread": [4.0, 3.3, 2.8]}}}, "fastest_reaction_by_r²SCAN+rVV10_at_250_C": {"equation": "BuSH → SBu* + H*, by S–H scission", "doubts": ["Some of these results are doubtful; see the notes after them."], "sort": "scission of its S–H bond", "bader_charge_of_the_gas's_atoms_at_its_end_e": -1.09, "vibrations": "calculated", "notes_on_the_results": {"doubts": ["No barrier was found on the path to its product, so its rate is an upper limit."]}}, "other_reactions": [{"equation": "BuSH → C₄H₉* + S* + H*, in which further bonds part too", "doubts": ["Some of these results are doubtful; see the notes after them."], "notes_on_the_results": {"doubts": ["Bonds other than its own changed too, and the energies include that.", "A path with a saddle 0.62 eV lower was passed over, for its poorer product or its other stages.", "Its reaction energy is that of a lower form of the product, to which no way was calculated."]}}]}, "Si₃N₄": {"cell": "1.16 nm², 105 atoms before the gas, 1×1 k-points and 510 eV", "whole_molecule": {"held_by": "1 hydrogen bond between its H and the face's N and 1 hydrogen bond between its S and the face's H", "shortest_distances_Å": {"its H to the face's N": 2.03, "its S to the face's H": 2.5}, "bader_charge_of_the_bound_molecule_e": -0.04, "binding_energy_eV": {"r²SCAN+rVV10": -0.77, "rev-vdW-DF2": -0.71, "optB88-vdW": -0.87, "HSE06-D3(BJ)": -0.88, "ωB97M-V": -0.77, "spread": "0.17 eV (22%)"}, "vibrations": "calculated", "desorption": {"log10_prefactor_per_second_at_250_C": 17.4, "log10_rate_constant_per_second": {"r²SCAN+rVV10": [9.4, 10.9, 11.9], "rev-vdW-DF2": [10.1, 11.5, 12.4], "optB88-vdW": [8.2, 9.9, 11.1], "HSE06-D3(BJ)": [8.0, 9.8, 11.0], "ωB97M-V": [9.4, 10.9, 11.9], "spread": [2.1, 1.7, 1.4]}}}, "fastest_reaction_by_r²SCAN+rVV10_at_250_C": {"equation": "NH₂* + BuSH → SBu* + NH₃", "sort": "condensation of its S–H with the face's N–H group", "lengths_at_its_top_Å": {"S–H, parting": 2.42, "H–N, forming": 1.02, "Si–S, forming": 2.84}, "reaction_energy_with_the_by_product_in_the_gas_eV": {"r²SCAN+rVV10": -0.19, "rev-vdW-DF2": -0.22, "optB88-vdW": -0.29, "HSE06-D3(BJ)": -0.34, "ωB97M-V": -0.2, "spread": "0.15 eV (79%)"}, "the_same_with_the_product_settled_to_a_lower_form_which_the_rates_do_not_use_eV": {"r²SCAN+rVV10": -0.32, "rev-vdW-DF2": -0.33, "optB88-vdW": -0.42, "HSE06-D3(BJ)": -0.46, "ωB97M-V": -0.36, "spread": "0.14 eV (44%)"}, "desorption_barrier_of_the_by_product_eV": {"r²SCAN+rVV10": 0.54, "rev-vdW-DF2": 0.51, "optB88-vdW": 0.57, "HSE06-D3(BJ)": 0.56, "ωB97M-V": 0.55, "spread": "0.06 eV (11%)"}, "vibrations": "calculated", "log10_prefactor_per_second_at_250_C": 11.6}, "other_reactions": [{"equation": "BuSH → SBu* + H*, by S–H scission, opening one of the face's Si–N bonds", "notes_on_the_results": {"doubts": ["At 250 °C its product mostly falls back."]}}]}}, "inhibitor_layers": {"W(110)": {"form": "a layer of C₄H₉S from BuSH, held by S–W bonds (BuSH → C₄H₉S* + ½ H₂)", "molecules_in_the_cell": 9, "molecules_per_nm2": 6.1, "height_Å": 8.1, "bonds_to_the_face": {"S–W": {"for_each_molecule": 2.9, "mean_Å": 2.48}}, "share_of_the_face_hidden_from_above": 0.99, "widest_opening_from_above_Å": 0.4, "widest_opening_with_one_missing_Å": 3.0, "energy_of_adding_the_first_eV": {"r²SCAN+rVV10": -2.84, "rev-vdW-DF2": -2.58, "optB88-vdW": -2.56, "spread": "0.28 eV (10%)"}, "loss_by_heat": {"equation": "C₄H₉S* → C₄H₉* + S*", "doubts": ["Some of these results are doubtful; see the notes after them."], "vibrations": "calculated and estimated", "notes_on_the_results": {"doubts": ["By r²SCAN+rVV10 at 250 °C its product mostly falls back, so its rate of crossing is an upper limit on its decomposing by this path.", "In C₄H₉S* → C₄H₉* + S* nothing was followed to the gas. Its products were reached by no joined path, and may still lie far above their lowest places. So the molecule may decompose nearly as fast as it crosses that top.", "Its reaction energy is that of a lower form of the product, to which no way was calculated.", "The layer is crowded, in that its weakest molecule gains 0.6 eV less than a lone one in r²SCAN+rVV10. Any one molecule's loss can relieve that, so a fast loss may only thin the layer."]}}, "loss_by_H₂O": {"equation": "C₄H₉S* + H₂O → BuSH + OH*", "doubts": ["Some of these results are doubtful; see the notes after them."], "note": "In r²SCAN+rVV10 its top is crossed far faster than this, and the rate is set by the escape of what leaves.", "vibrations": "calculated", "notes_on_the_results": {"doubts": ["This is of H₂O's binding. The face has rearranged under the bound molecule, in that 1 of its W–S bonds parted. The binding includes that, and no barrier to it was searched for.", "The layer is crowded, in that its weakest molecule gains 0.6 eV less than a lone one in r²SCAN+rVV10. Any one molecule's loss can relieve that, so a fast loss may only thin the layer."]}}}, "Si₃N₄": {"height_Å": 4.0, "bonds_to_the_face": {"S–Si": {"for_each_molecule": 1.0, "mean_Å": 2.16}}, "share_of_the_face_hidden_from_above": 0.75, "widest_opening_with_one_missing_Å": 5.9, "face's_protons_left_in_the_cell": {"N–H": 9}, "energy_of_adding_the_first_eV": {"r²SCAN+rVV10": -0.42, "rev-vdW-DF2": -0.42, "optB88-vdW": -0.54, "HSE06-D3(BJ)": -0.61, "ωB97M-V": -0.45, "spread": "0.19 eV (45%)"}, "notes_on_the_results": {"doubts": ["By r²SCAN+rVV10 this form wouldn't be taken up in 100 s at 100 Pa and then stay for a second, between 100 and 300 °C, so the layer may not form."]}}}, "precursor_on_a_full_layer": {"W(110)": {"note": "These take the layer as given, though r²SCAN+rVV10 doesn't show it to stay at 150 or 250 or 350 °C.", "cell": "1.48 nm², with 210 atoms in the slab and its layer, 2×2 k-points and a cutoff of 510 eV", "not_searched": ["The clean face's reaction HfCp(NMe₂)₃ → Hf(NMe₂)₃* + C₅H₅* wasn't searched here."], "whole_molecule": {"held_by": "no bond or hydrogen bond, going by distances", "shortest_distances_Å": {"its Hf to an inhibitor's H": 3.34}, "height_of_its_Hf_above_the_undisturbed_layer's_highest_heavy_atom_Å": 4.2, "bader_charge_of_the_bound_molecule_e": 0.01, "binding_energy_eV": {"r²SCAN+rVV10": -0.54, "rev-vdW-DF2": -0.47, "optB88-vdW": -0.73, "spread": "0.26 eV (48%)"}, "vibrations": "estimated", "desorption": {"log10_rate_constant_per_second": {"r²SCAN+rVV10": ["at once", "at once", "at once"], "rev-vdW-DF2": ["at once", "at once", "at once"], "optB88-vdW": [11.8, "at once", "at once"]}}}}, "Si₃N₄": "It wasn't calculated, since this layer isn't shown to stay at any of these temperatures, by any of the methods."}, "precursor_on_a_layer_with_one_molecule_missing": {"W(110)": {"note": "These take the layer as given, though r²SCAN+rVV10 doesn't show it to stay at 150 or 250 or 350 °C.", "cell": "1.48 nm², with 196 atoms in the slab and its layer, 2×2 k-points and a cutoff of 510 eV", "not_searched": ["The clean face's reaction HfCp(NMe₂)₃ → Hf(NMe₂)₃* + C₅H₅* wasn't searched here."], "whole_molecule": {"held_by": "no bond or hydrogen bond, going by distances", "shortest_distances_Å": {"its C to an inhibitor's H": 2.63}, "height_of_its_Hf_above_the_undisturbed_layer's_highest_heavy_atom_Å": 3.3, "bader_charge_of_the_bound_molecule_e": 0.01, "binding_energy_eV": {"r²SCAN+rVV10": -0.64, "rev-vdW-DF2": -0.55, "optB88-vdW": -0.84, "spread": "0.29 eV (45%)"}, "vibrations": "estimated", "desorption": {"log10_rate_constant_per_second": {"r²SCAN+rVV10": [12.8, "at once", "at once"], "rev-vdW-DF2": ["at once", "at once", "at once"], "optB88-vdW": [10.5, 12.1, "at once"]}}}, "notes_on_the_results": {"doubts": ["The search met a form of the layer that lies 0.20 eV below the one that it was given, and its energies count from that."]}}, "Si₃N₄": "It wasn't calculated, since this layer isn't shown to stay at any of these temperatures, by any of the methods."}, "comparison": {"about": "These are calculated steps on ideal slabs, and no forecast of whether or where a film grows, even where the methods agree. A rule that we built on such steps called 22 of 50 published cases of selective deposition rightly (44%), where always saying “no selectivity” gets 25. What follows comes from the same states as the rates above. The precursor's uptake is how often an empty site gains it for at least a second. Where the bound molecule stays that long, every collision is assumed to count, less any that a calculated saddle before that state turns back. Otherwise it's the collisions times the chance of its likeliest reaction that leaves its central atom there. It has a range where a product can fall back or carry that atom off, or where the whole molecule, if it ignored its neighbours, would fill most sites but leaves within a second, as the further step that uses that state up takes a second or no time. Where r²SCAN+rVV10 has a by-product leave within that second, its calculated exit is the further step, and gives no range. By our own criterion the inhibitor stays where a lone molecule takes the layer's form within 100 s at 100 Pa, and then can't return to the gas within a second. A form that loses an H to a metal, or an acidic one to a bare metallic nitride's N or a metal's adsorbed O (whose hop to the metal is assumed), stays instead unless it's over 0.2 eV uphill in free energy, with that H adsorbed or gone as H₂ at 0.1 Pa, and always where we lack the H's energy. The layer is then taken to be complete, unless heat removes one of its molecules, or takes one over the top of a scission on a metal (other than a β hydrogen's), within a second, which may only thin it, and the precursor then has no rate. Nor has it where a form that wouldn't last crosses such a top, or loses one of two fragments other than H, sooner than it returns to the gas. Otherwise, where no form stays the surface is taken to be clean, though a few molecules may still break there, and where only another form does, whose layer wasn't calculated, the precursor has no rate. A layer is full by our own cut-off on what a further molecule gains, and a missing molecule's site is as it was before the inhibitor came. Further bonds, cross-links and reactions of a molecule's leftover ligands are left out, and only a few sorts of loss were searched. A form that has given off a by-product is assumed not to return, though on a hydroxylated oxide it might, by taking a neighbouring OH's proton.", "the_inhibitor's_fate": {"W(110)": {"r²SCAN+rVV10": ["thins or decomposes", "thins or decomposes", "thins or decomposes"], "rev-vdW-DF2": ["thins or decomposes", "thins or decomposes", "thins or decomposes"], "optB88-vdW": ["thins or decomposes", "thins or decomposes", "thins or decomposes"]}, "Si₃N₄": {"r²SCAN+rVV10": ["reacts too slowly to stay", "reacts too slowly to stay", "reacts too slowly to stay"], "rev-vdW-DF2": ["reacts too slowly to stay", "reacts too slowly to stay", "reacts too slowly to stay"], "optB88-vdW": ["reacts too slowly to stay", "reacts too slowly to stay", "reacts too slowly to stay"], "HSE06-D3(BJ)": ["reacts too slowly to stay", "reacts too slowly to stay", "reacts too slowly to stay"], "ωB97M-V": ["reacts too slowly to stay", "reacts too slowly to stay", "reacts too slowly to stay"]}}, "log10_of_the_precursor's_uptake_on_W(110)_over_that_on_Si₃N₄": {"without the inhibitor": {"r²SCAN+rVV10": [2.6, 3.7, 4.4], "rev-vdW-DF2": [4.7, 5.4, 5.8], "optB88-vdW": [1.1, 2.4, 3.3], "spread": [3.6, 3.0, 2.5]}}, "at_250_C": {"without the inhibitor": "By r²SCAN+rVV10, on W(110) the precursor binds by 4.5 eV and stays, and is assumed to be taken up at every collision, which is an upper limit, as any barrier on its way in is left out. On W(110) its bound state already has a bond far longer than in the gas, and so is partly reacted. On Si₃N₄ the precursor is taken up by reacting (N–H* + HfCp(NMe₂)₃ → N–Hf(C₅H₅)(NMe₂)₂* + HNMe₂), at about 10^0 s⁻¹. On Si₃N₄ a reaction whose path wasn't found could be faster. Its calculated uptake is at least tenfold faster on W(110) by all 3 methods. It's over 1 s⁻¹ on both by r²SCAN+rVV10 and optB88-vdW."}}, "run_times": {"about": "Measured hours of all the calculations that this pair draws on, most of which other records share. A card is a GPU.", "programs": ["dft", "dft", "PET-MAD-S 1.6.0", "simple-dftd3 1.7"], "r²SCAN+rVV10": {"core_hours": 1840.64, "card_hours": 0.26}, "rev-vdW-DF2": {"core_hours": 215.61}, "optB88-vdW": {"core_hours": 233.49}, "HSE06-D3(BJ)": {"core_hours": 1.3, "card_hours": 0.12}, "ωB97M-V": {"core_hours": 2.78, "card_hours": 0.22}, "searches, and other runs": {"core_hours": 714.5, "card_hours": 0.22}}}